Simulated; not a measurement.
{"formula": "Rb2S3", "space_group": "Cmc2_1", "property": "electric field gradients and quadrupole couplings", "method": {"name": "r²SCAN+rVV10", "program": "dft", "known_error": "In our tests on 74 crystals, 83 quadrupole couplings of various elements lay typically 10% from the measured ones, and within 25% four times in five, though small ones can be far off."}, "notes": ["The gradients are for atoms at rest. Vzz is the tensor's principal value of largest size. A coupling is the size of eQVzz/h, for the isotope's tabulated quadrupole moment Q (Stone, IAEA, INDC(NDS)-0833, 2021). A site's number counts its element's sites in the structure's order.", "The remaining notes are on the crystal's structure and ground state.", "The gap in r²SCAN+rVV10 is typically 20 to 30% too narrow, by our tests."], "caution": "The crystal's structure or ground state is in some doubt; see the notes after the results.", "values": {"sites": {"Rb1": {"Vzz_1e21_V_per_m2": 1.12, "asymmetry": 0.78, "Vzz_axis": "towards a neighbouring S", "isotope": "87Rb", "quadrupole_coupling_size_MHz": 3.61, "highest_NQR_line_MHz": 1.98}, "Rb2": {"Vzz_1e21_V_per_m2": -2.36, "asymmetry": 0.14, "Vzz_axis": "towards a neighbouring S", "isotope": "87Rb", "quadrupole_coupling_size_MHz": 7.61, "highest_NQR_line_MHz": 3.82}, "S1": {"Vzz_1e21_V_per_m2": -28.7, "asymmetry": 0.48, "isotope": "33S", "quadrupole_coupling_size_MHz": 48.2, "highest_NQR_line_MHz": 25.0}, "S2": {"Vzz_1e21_V_per_m2": 27.0, "asymmetry": 0.08, "isotope": "33S", "quadrupole_coupling_size_MHz": 45.3, "highest_NQR_line_MHz": 22.7}}}, "structure": {"cell": {"a": 7.449, "b": 10.387, "c": 7.616}, "sites": [["Rb", "4a", 0, 0.0733, 0], ["Rb", "4a", 0, 0.3957, 0.2258], ["S", "4a", 0, 0.2949, 0.6869], ["S", "8b", 0.2248, 0.3383, 0.8406]], "relaxed_in": "r²SCAN+rVV10", "starting_structure": "a measured one from the Crystallography Open Database"}, "ground_state": {"method": "r²SCAN+rVV10", "program": "dft", "energy_above_hull_meV_per_atom": 0, "magnetic_order": "none"}, "notes_on_the_results": {"notes": ["The remaining notes are on the crystal's structure and ground state.", "Learned potentials relaxed some other structures of this formula and put them higher, and DFT didn't calculate them, so one may still be lower."]}, "run_times": {"this_property": ["r²SCAN+rVV10 single point with electric field gradients (10 atoms, 128 k-points): 11 s on 4 vCPUs (AMD EPYC)."]}}